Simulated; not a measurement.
{"formula": "Na4RuH6", "space_group": "R-3c", "property": "elastic stiffness", "method": {"name": "r²SCAN, from the stresses under strains of about 1% with the atoms relaxed, at 0 K", "program": "dft", "known_error": "In our tests of r²SCAN on semiconductors and insulators without moments, the bulk modulus was typically 6% from the measured one (167 crystals), and the shear modulus 4%, mostly too high (57)."}, "notes": ["The constants are the independent ones, in Voigt's notation, with x along a and y in the plane of a and b.", "The first three moduli are a polycrystal's, as Hill's means of Reuss's and Voigt's bounds, and they give the sound speeds and the Debye temperature. The hydrostatic bulk modulus is a single crystal's, in the limit of zero pressure. The minimum conductivity is Cahill's estimate of what vibrations alone would carry in the same solid fully disordered, at high temperature, and isn't the crystal's.", "An elastically stable crystal can still have unstable vibrations.", "The remaining notes are on the crystal's structure and ground state.", "The gap in r²SCAN is typically 20 to 30% too narrow, by our tests."], "values": {"bulk_modulus_GPa": 24.2, "shear_modulus_GPa": 18.7, "young_modulus_GPa": 44.7, "poisson_ratio": 0.19, "elastically_stable": true, "elastic_constants_GPa": {"C11": 58.1, "C12": 11.6, "C13": 1.3, "C33": 73.6, "C44": 11.4, "C14": -3.5}, "density_g_per_cm3": 2.49, "hydrostatic_bulk_modulus_GPa": 24.2, "bulk_modulus_bounds_GPa": [24.2, 24.2], "shear_modulus_bounds_GPa": [16.5, 20.9], "universal_anisotropy_index": 1.3, "bulk_over_shear_modulus": 1.29, "young_moduli_along_x_y_z_GPa": [54.2, 54.2, 73.6], "linear_compressibilities_along_x_y_z_per_TPa": [14.1, 14.1, 13.1], "longitudinal_sound_speed_km_per_s": 4.45, "transverse_sound_speed_km_per_s": 2.74, "mean_sound_speed_km_per_s": 3.03, "debye_temperature_K": 393, "minimum_lattice_thermal_conductivity_W_per_m_K": 1.0}, "structure": {"cell": {"a": 9.044, "c": 11.267}, "sites": [["Na", "6a", 0, 0, 0.25], ["Na", "18e", 0.3803, 0, 0.25], ["Ru", "6b", 0, 0, 0], ["H", "36f", 0.0307, 0.1705, 0.4115]], "relaxed_in": "r²SCAN", "starting_structure": "a calculated one from the Materials Project"}, "ground_state": {"method": "r²SCAN", "program": "dft", "energy_above_hull_meV_per_atom": 0, "magnetic_order": "none"}, "run_times": {"this_property": ["r²SCAN relaxation in a fixed cell for the elastic constants, 5 runs (22 atoms, 80 k-points): from 7 s (1 step) to 14 s (4 steps) on 16 vCPUs (AMD EPYC), summing to 56 s."]}}